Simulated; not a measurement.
{"formula": "Pr4C2Cl5", "space_group": "Immm", "property": "relaxed structure and formation energy", "method": {"name": "r²SCAN", "program": "our DFT code", "known_error": "On compounds of trivalent lanthanides with 4f in the core in our tests, it missed measured volumes by 1.5% and five formation enthalpies by 0.1 eV per atom on average. Its competing phases and elements may have used any of our builds. Put on one zero, their energies agreed within 0.13 meV per atom in nine of ten, but about one magnetic run in fifty ended in another state."}, "notes": ["A learned potential took the relaxation's first steps, and DFT finished it. No distortion of lower symmetry was looked for, except any that an order of spins or orbitals brings, so the crystal may be unstable against one.", "The hull is built from a list of measured and predicted phases of these elements, in the same method. Most of those were relaxed by a learned potential and then loosely by DFT, which in a few left the potential's cell as it was.", "The states at the Fermi level are averaged over about 0.1 eV.", "A label such as Pr1 counts that element's sites, in the structure's order.", "The formation energy is relative to double hcp Pr, graphite and Cl₂ molecules.", "Pr is calculated as trivalent, with its 4f electrons held in the core, so their moment and levels are left out. Its PAW file is pslibrary's, regenerated with an added f projector that was set by agreement with VASP.", "Holding 4f in the core leaves false steps in formation energy from one lanthanide to the next. The energy above the hull mostly cancels these steps. A frozen 4f shell overstates the lanthanides' contraction."], "caution": "Some of these results are doubtful; see the notes after them.", "values": {"formation_energy_eV_per_atom": -1.874, "energy_above_hull_meV_per_atom": 0, "band_gap_eV": 0.0, "states_at_fermi_level_per_eV_per_atom": 0.18, "unenhanced_sommerfeld_coefficient_mJ_per_K2_per_mol_of_atoms": 0.43, "density_g_per_cm3": 4.74, "volume_Å3_per_atom": 24.36, "magnetic_order_without_4f_moments": "none", "dimensions_of_bonding": 3, "is_polar": false, "nearest_neighbours_Å": {"C–C": 1.41, "Pr–C": 2.29, "Pr–Cl": 2.91}, "neighbours": {"Pr1": "4 C at 2.67 Å, 4 Cl (2 at 2.96 and 2 at 2.99 Å) and 1 Pr at 3.36 Å", "Pr2": "1 C at 2.29 Å and 6 Cl (4 at 2.91 and 2 at 3.31 Å)", "C": "1 C at 1.41 Å and 5 Pr (1 at 2.29 and 4 at 2.67 Å)", "Cl1": "4 Pr at 2.99 Å", "Cl2": "4 Pr (2 at 2.91, 1 at 2.96 and 1 at 3.31 Å)"}, "lowest_mixture_of_other_formulas": [{"formula": "Pr5C2Cl9", "space_group": "P-1", "share_of_atoms": 0.466, "formation_energy_eV_per_atom": -2.169, "structure_is_from": "the Materials Project"}, {"formula": "Pr3CCl3", "space_group": "I4_132", "share_of_atoms": 0.331, "formation_energy_eV_per_atom": -1.779, "structure_is_by_analogy": true}, {"formula": "Pr3C3Cl2", "space_group": "P2_1/c", "share_of_atoms": 0.204, "formation_energy_eV_per_atom": -1.22, "structure_is_by_analogy": true}], "energy_above_that_mixture_meV_per_atom": -28}, "structure": {"cell": {"a": 3.909, "b": 7.878, "c": 17.403}, "sites": [["Pr", "4g", 0, 0.2865, 0], ["Pr", "4i", 0, 0, 0.3281], ["C", "4i", 0, 0, 0.4595], ["Cl", "2b", 0, 0.5, 0.5], ["Cl", "8l", 0, 0.2263, 0.1678]], "relaxed_in": "r²SCAN", "before_relaxation": {"source": "a calculated one from the Materials Project", "space_group": "Immm", "cell": {"a": 3.896, "b": 7.884, "c": 17.366}, "sites": [["Pr", "4g", 0, 0.2869, 0], ["Pr", "4i", 0, 0, 0.328], ["C", "4i", 0, 0, 0.4593], ["Cl", "2b", 0, 0.5, 0.5], ["Cl", "8l", 0, 0.2259, 0.1677]]}}, "notes_on_the_results": {"notes": ["Through its 4 C and 4 Cl, Pr1 shares faces with 3 Pr, edges with 7 Pr, and corners with 4 Pr. Through its 1 C and 6 Cl, Pr2 shares edges with 10 Pr, and corners with 2 Pr.", "The strongest bonds, judged by their lengths, form a three-dimensional network, which would be layers without the Pr–Cl bonds of 3.31 Å or more.", "Learned potentials relaxed some other structures of this formula and put them higher, and DFT didn't calculate them, so one may still be lower. The nearest is in space group C2/m, and is estimated to lie about 5 meV per atom higher.", "The relaxed crystal is itself among the listed phases, one from the Materials Project, and the Materials Project or the COD lists a sample in its space group.", "No lower state came from starting with parallel spins."]}, "run_times": {"relaxation_and_ground_state": ["Our DFT code, r²SCAN single point, 4 runs (11 atoms): from 7 s (40 k-points, spin-polarised) to 18 s (135 k-points, spin-polarised, light settings) on 4 vCPUs (AMD EPYC), summing to 47 s.", "Our DFT code, r²SCAN single point (11 atoms, 400 k-points): 14 s on 16 vCPUs (AMD EPYC).", "Our DFT code, r²SCAN relaxation (11 atoms, 160 k-points, 5 steps): 10 s on 16 vCPUs (AMD EPYC).", "Our DFT code, r²SCAN single point with band energies (11 atoms, 200 k-points, bands at 158 k-points): 15 s on 16 vCPUs (AMD EPYC).", "Together these used 14 vCPU-minutes."]}}